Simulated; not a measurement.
{"series": "Core levels after adsorption of Co(CO)3(NO) on the close-packed faces of bare metals", "what_changes": "the metal", "about": "These values are gathered from the members' own records, and the series may have further members that aren't given here. A pair of members is compared in the methods that have both. The methods disagree on it if two put it in opposite orders, each by more than any stated margin, and it's otherwise too close to tell if one is within that margin. Signs are counted likewise. A percentage is null where the mean size is within the margin. Agreement between methods doesn't show that they're right.", "quantities": [{"quantity": "Co 2p3/2 binding energy from the Fermi level, in eV", "methods_and_checks": ["Plane-wave PAW DFT in VASP 6.6.1, as the difference of total energies with and without a core hole, corrected on a surface for the hole's periodic images. Each functional takes the same structure, which r²SCAN+rVV10 in our DFT code relaxed, mostly from a learned potential's proposal. Each element's binding energies are tied to one measured line, so the functionals' agreement on their size shows little, and it's their changes between members that test them. The runs have a frozen core, and on our test molecules r²SCAN's 2p shifts of Al, Si, P and S were on average 6 to 7% larger than all-electron PySCF's, by up to 0.6 eV, and some metals' were off by as large a share or more. A small shift whose initial- and final-state parts nearly cancel can be off by a larger one. A member with unlike atoms of an element gives the sort that its note names. Unless the quantity names an element, that atom can be of another element from one member to the next, as the one that binds comes first. Outside metals each face has its own zero, its vacuum level, so a change of binding energy between faces includes that of their potentials, and spectra wouldn't show it as it stands. Members can differ in their site and coverage, and their own records have the known errors."], "members": [{"member": "bare Cu(111)", "note": "2p3/2 of Co in Co(CO)3(NO), bonded to 3 C and N, and to 3 Cu of the surface; its sort is unchecked against measurements", "r²SCAN": 779.6, "RPBE": 779.63, "PBEsol": 779.63}, {"member": "bare Mo(110)", "note": "2p3/2 of Co in Co(CO)3(NO), bonded to 3 C and N, and to 3 Mo of the surface; its sort is unchecked against measurements", "r²SCAN": 779.21, "RPBE": 779.26, "PBEsol": 779.27}, {"member": "bare Ru(0001)", "note": "2p3/2 of Co in Co(CO)3(NO), bonded to 3 C and N, and to 2 Ru of the surface; its own record has a doubt; its sort is unchecked against measurements", "r²SCAN": 779.16, "RPBE": 779.21, "PBEsol": 779.22}, {"member": "bare Rh(111)", "note": "2p3/2 of Co in Co(CO)3(NO), bonded to N and 3 C; its sort is unchecked against measurements", "r²SCAN": 779.08, "RPBE": 779.11, "PBEsol": 779.13}, {"member": "bare Ir(111)", "note": "2p3/2 of Co in Co(CO)3(NO), bonded to N and 3 C; its sort is unchecked against measurements", "r²SCAN": 779.07, "RPBE": 779.11, "PBEsol": 779.13}], "agreement": {"margin": 0.1, "all methods": {"on_each_member's_sign": {"agree": 5, "disagree": 0}, "on_each_pair's_order": {"agree": 6, "disagree": 0, "too_close_to_tell": 4}}, "RPBE against r²SCAN": {"on_each_member's_sign": {"agree": 5, "disagree": 0}, "on_each_pair's_order": {"agree": 6, "disagree": 0, "too_close_to_tell": 4}, "mean_difference": 0.04, "mean_absolute_difference_as_percent_of_the_mean_size": 0.0, "mean_absolute_difference_in_changes_between_members_as_percent_of_their_mean_size": 5.0}, "PBEsol against r²SCAN": {"on_each_member's_sign": {"agree": 5, "disagree": 0}, "on_each_pair's_order": {"agree": 6, "disagree": 0, "too_close_to_tell": 4}, "mean_difference": 0.052, "mean_absolute_difference_as_percent_of_the_mean_size": 0.0, "mean_absolute_difference_in_changes_between_members_as_percent_of_their_mean_size": 5.9}}}, {"quantity": "shift from free Co(CO)3(NO)'s Co bonded to N and 3 C, in eV", "methods_and_checks": ["Plane-wave PAW DFT in VASP 6.6.1, as the difference of total energies with and without a core hole, corrected on a surface for the hole's periodic images. Each functional takes the same structure, which r²SCAN+rVV10 in our DFT code relaxed, mostly from a learned potential's proposal. Each element's binding energies are tied to one measured line, so the functionals' agreement on their size shows little, and it's their changes between members that test them. The runs have a frozen core, and on our test molecules r²SCAN's 2p shifts of Al, Si, P and S were on average 6 to 7% larger than all-electron PySCF's, by up to 0.6 eV, and some metals' were off by as large a share or more. A small shift whose initial- and final-state parts nearly cancel can be off by a larger one. A member with unlike atoms of an element gives the sort that its note names. Unless the quantity names an element, that atom can be of another element from one member to the next, as the one that binds comes first. Outside metals each face has its own zero, its vacuum level, so a change of binding energy between faces includes that of their potentials, and spectra wouldn't show it as it stands. Members can differ in their site and coverage, and their own records have the known errors."], "members": [{"member": "bare Cu(111)", "note": "2p3/2 of Co in Co(CO)3(NO), bonded to 3 C and N, and to 3 Cu of the surface; counted from free Co(CO)3(NO)'s Co bonded to N and 3 C; its sort is unchecked against measurements", "r²SCAN": -3.31, "RPBE": -3.34, "PBEsol": -3.14}, {"member": "bare Mo(110)", "note": "2p3/2 of Co in Co(CO)3(NO), bonded to 3 C and N, and to 3 Mo of the surface; counted from free Co(CO)3(NO)'s Co bonded to N and 3 C; its sort is unchecked against measurements", "r²SCAN": -3.92, "RPBE": -3.87, "PBEsol": -3.68}, {"member": "bare Ru(0001)", "note": "2p3/2 of Co in Co(CO)3(NO), bonded to 3 C and N, and to 2 Ru of the surface; counted from free Co(CO)3(NO)'s Co bonded to N and 3 C; its own record has a doubt; its sort is unchecked against measurements", "r²SCAN": -3.55, "RPBE": -3.5, "PBEsol": -3.29}, {"member": "bare Rh(111)", "note": "2p3/2 of Co in Co(CO)3(NO), bonded to N and 3 C; counted from free Co(CO)3(NO)'s Co bonded to N and 3 C; its sort is unchecked against measurements", "r²SCAN": -3.55, "RPBE": -3.49, "PBEsol": -3.27}, {"member": "bare Ir(111)", "note": "2p3/2 of Co in Co(CO)3(NO), bonded to N and 3 C; counted from free Co(CO)3(NO)'s Co bonded to N and 3 C; its sort is unchecked against measurements", "r²SCAN": -3.13, "RPBE": -3.12, "PBEsol": -2.92}], "agreement": {"margin": 0.1, "all methods": {"on_each_member's_sign": {"agree": 5, "disagree": 0}, "on_each_pair's_order": {"agree": 9, "disagree": 0, "too_close_to_tell": 1}}, "RPBE against r²SCAN": {"on_each_member's_sign": {"agree": 5, "disagree": 0}, "on_each_pair's_order": {"agree": 9, "disagree": 0, "too_close_to_tell": 1}, "mean_difference": 0.028, "mean_absolute_difference_as_percent_of_the_mean_size": 1.1, "mean_absolute_difference_in_changes_between_members_as_percent_of_their_mean_size": 12.1}, "PBEsol against r²SCAN": {"on_each_member's_sign": {"agree": 5, "disagree": 0}, "on_each_pair's_order": {"agree": 9, "disagree": 0, "too_close_to_tell": 1}, "mean_difference": 0.232, "mean_absolute_difference_as_percent_of_the_mean_size": 6.6, "mean_absolute_difference_in_changes_between_members_as_percent_of_their_mean_size": 14.8}}}, {"quantity": "O 1s binding energy from the Fermi level, in eV", "methods_and_checks": ["Plane-wave PAW DFT in VASP 6.6.1, as the difference of total energies with and without a core hole, corrected on a surface for the hole's periodic images. Each functional takes the same structure, which r²SCAN+rVV10 in our DFT code relaxed, mostly from a learned potential's proposal. Each element's binding energies are tied to one measured line, so the functionals' agreement on their size shows little, and it's their changes between members that test them. The runs have a frozen core, and on our test molecules r²SCAN's 2p shifts of Al, Si, P and S were on average 6 to 7% larger than all-electron PySCF's, by up to 0.6 eV, and some metals' were off by as large a share or more. A small shift whose initial- and final-state parts nearly cancel can be off by a larger one. A member with unlike atoms of an element gives the sort that its note names. Unless the quantity names an element, that atom can be of another element from one member to the next, as the one that binds comes first. Outside metals each face has its own zero, its vacuum level, so a change of binding energy between faces includes that of their potentials, and spectra wouldn't show it as it stands. Members can differ in their site and coverage, and their own records have the known errors."], "members": [{"member": "bare Cu(111)", "note": "1s of O in Co(CO)3(NO), bonded to N, and to Cu of the surface; its sort is unchecked against measurements", "r²SCAN": 530.29, "RPBE": 530.38, "PBEsol": 530.55}, {"member": "bare Mo(110)", "note": "1s of O in Co(CO)3(NO), bonded to C, and to 2 Mo of the surface; its sort is unchecked against measurements", "r²SCAN": 531.32, "RPBE": 531.36, "PBEsol": 531.54}, {"member": "bare Ru(0001)", "note": "1s of O in Co(CO)3(NO), bonded to N, and to Ru of the surface; its own record has a doubt; its sort is unchecked against measurements", "r²SCAN": 530.56, "RPBE": 530.65, "PBEsol": 530.81}, {"member": "bare Rh(111)", "note": "1s of O in Co(CO)3(NO), bonded to N; its own record has a doubt; its sort is unchecked against measurements", "r²SCAN": 532.7, "RPBE": 532.72, "PBEsol": 532.83}, {"member": "bare Ir(111)", "note": "1s of O in Co(CO)3(NO), bonded to N; its own record has a doubt; its sort is unchecked against measurements", "r²SCAN": 532.75, "RPBE": 532.77, "PBEsol": 532.88}]}, {"quantity": "shift from free Co(CO)3(NO)'s O bonded to N, in eV", "methods_and_checks": ["Plane-wave PAW DFT in VASP 6.6.1, as the difference of total energies with and without a core hole, corrected on a surface for the hole's periodic images. Each functional takes the same structure, which r²SCAN+rVV10 in our DFT code relaxed, mostly from a learned potential's proposal. Each element's binding energies are tied to one measured line, so the functionals' agreement on their size shows little, and it's their changes between members that test them. The runs have a frozen core, and on our test molecules r²SCAN's 2p shifts of Al, Si, P and S were on average 6 to 7% larger than all-electron PySCF's, by up to 0.6 eV, and some metals' were off by as large a share or more. A small shift whose initial- and final-state parts nearly cancel can be off by a larger one. A member with unlike atoms of an element gives the sort that its note names. Unless the quantity names an element, that atom can be of another element from one member to the next, as the one that binds comes first. Outside metals each face has its own zero, its vacuum level, so a change of binding energy between faces includes that of their potentials, and spectra wouldn't show it as it stands. Members can differ in their site and coverage, and their own records have the known errors."], "members": [{"member": "bare Cu(111)", "note": "1s of O in Co(CO)3(NO), bonded to N, and to Cu of the surface; counted from free Co(CO)3(NO)'s O bonded to N; its sort is unchecked against measurements", "r²SCAN": -5.11, "RPBE": -5.13, "PBEsol": -4.92}, {"member": "bare Mo(110)", "note": "1s of O in Co(CO)3(NO), bonded to N, and to Mo of the surface; counted from free Co(CO)3(NO)'s O bonded to N; its sort is unchecked against measurements", "r²SCAN": -5.1, "RPBE": -5.07, "PBEsol": -4.89}, {"member": "bare Ru(0001)", "note": "1s of O in Co(CO)3(NO), bonded to N, and to Ru of the surface; counted from free Co(CO)3(NO)'s O bonded to N; its own record has a doubt; its sort is unchecked against measurements", "r²SCAN": -4.65, "RPBE": -4.61, "PBEsol": -4.41}, {"member": "bare Rh(111)", "note": "1s of O in Co(CO)3(NO), bonded to N; counted from free Co(CO)3(NO)'s O bonded to N; its own record has a doubt; its sort is unchecked against measurements", "r²SCAN": -2.41, "RPBE": -2.44, "PBEsol": -2.27}, {"member": "bare Ir(111)", "note": "1s of O in Co(CO)3(NO), bonded to N; counted from free Co(CO)3(NO)'s O bonded to N; its own record has a doubt; its sort is unchecked against measurements", "r²SCAN": -1.94, "RPBE": -2.0, "PBEsol": -1.86}], "agreement": {"margin": 0.1, "all methods": {"on_each_member's_sign": {"agree": 5, "disagree": 0}, "on_each_pair's_order": {"agree": 9, "disagree": 0, "too_close_to_tell": 1}}, "RPBE against r²SCAN": {"on_each_member's_sign": {"agree": 5, "disagree": 0}, "on_each_pair's_order": {"agree": 9, "disagree": 0, "too_close_to_tell": 1}, "mean_difference": -0.008, "mean_absolute_difference_as_percent_of_the_mean_size": 0.9, "mean_absolute_difference_in_changes_between_members_as_percent_of_their_mean_size": 2.9}, "PBEsol against r²SCAN": {"on_each_member's_sign": {"agree": 5, "disagree": 0}, "on_each_pair's_order": {"agree": 9, "disagree": 0, "too_close_to_tell": 1}, "mean_difference": 0.172, "mean_absolute_difference_as_percent_of_the_mean_size": 4.5, "mean_absolute_difference_in_changes_between_members_as_percent_of_their_mean_size": 4.3}}}, {"quantity": "N 1s binding energy from the Fermi level, in eV", "methods_and_checks": ["Plane-wave PAW DFT in VASP 6.6.1, as the difference of total energies with and without a core hole, corrected on a surface for the hole's periodic images. Each functional takes the same structure, which r²SCAN+rVV10 in our DFT code relaxed, mostly from a learned potential's proposal. Each element's binding energies are tied to one measured line, so the functionals' agreement on their size shows little, and it's their changes between members that test them. The runs have a frozen core, and on our test molecules r²SCAN's 2p shifts of Al, Si, P and S were on average 6 to 7% larger than all-electron PySCF's, by up to 0.6 eV, and some metals' were off by as large a share or more. A small shift whose initial- and final-state parts nearly cancel can be off by a larger one. A member with unlike atoms of an element gives the sort that its note names. Unless the quantity names an element, that atom can be of another element from one member to the next, as the one that binds comes first. Outside metals each face has its own zero, its vacuum level, so a change of binding energy between faces includes that of their potentials, and spectra wouldn't show it as it stands. Members can differ in their site and coverage, and their own records have the known errors."], "members": [{"member": "bare Cu(111)", "note": "1s of N in Co(CO)3(NO), bonded to O and Co, and to 2 Cu of the surface; its sort is unchecked against measurements", "r²SCAN": 398.38, "RPBE": 398.47, "PBEsol": 398.74}, {"member": "bare Mo(110)", "note": "1s of N in Co(CO)3(NO), bonded to O and Co, and to 3 Mo of the surface; its sort is unchecked against measurements", "r²SCAN": 398.88, "RPBE": 398.97, "PBEsol": 399.21}, {"member": "bare Ru(0001)", "note": "1s of N in Co(CO)3(NO), bonded to O and Co, and to 2 Ru of the surface; its own record has a doubt; its sort is unchecked against measurements", "r²SCAN": 398.87, "RPBE": 398.95, "PBEsol": 399.19}, {"member": "bare Rh(111)", "note": "1s of N in Co(CO)3(NO), bonded to O and Co; its sort is unchecked against measurements", "r²SCAN": 400.39, "RPBE": 400.26, "PBEsol": 400.46}, {"member": "bare Ir(111)", "note": "1s of N in Co(CO)3(NO), bonded to O and Co; its sort is unchecked against measurements", "r²SCAN": 400.42, "RPBE": 400.29, "PBEsol": 400.5}], "agreement": {"margin": 0.1, "all methods": {"on_each_member's_sign": {"agree": 5, "disagree": 0}, "on_each_pair's_order": {"agree": 8, "disagree": 0, "too_close_to_tell": 2}}, "RPBE against r²SCAN": {"on_each_member's_sign": {"agree": 5, "disagree": 0}, "on_each_pair's_order": {"agree": 8, "disagree": 0, "too_close_to_tell": 2}, "mean_difference": 0.0, "mean_absolute_difference_as_percent_of_the_mean_size": 0.0, "mean_absolute_difference_in_changes_between_members_as_percent_of_their_mean_size": 11.8}, "PBEsol against r²SCAN": {"on_each_member's_sign": {"agree": 5, "disagree": 0}, "on_each_pair's_order": {"agree": 8, "disagree": 0, "too_close_to_tell": 2}, "mean_difference": 0.232, "mean_absolute_difference_as_percent_of_the_mean_size": 0.1, "mean_absolute_difference_in_changes_between_members_as_percent_of_their_mean_size": 14.8}}}, {"quantity": "shift from free Co(CO)3(NO)'s N bonded to O and Co, in eV", "methods_and_checks": ["Plane-wave PAW DFT in VASP 6.6.1, as the difference of total energies with and without a core hole, corrected on a surface for the hole's periodic images. Each functional takes the same structure, which r²SCAN+rVV10 in our DFT code relaxed, mostly from a learned potential's proposal. Each element's binding energies are tied to one measured line, so the functionals' agreement on their size shows little, and it's their changes between members that test them. The runs have a frozen core, and on our test molecules r²SCAN's 2p shifts of Al, Si, P and S were on average 6 to 7% larger than all-electron PySCF's, by up to 0.6 eV, and some metals' were off by as large a share or more. A small shift whose initial- and final-state parts nearly cancel can be off by a larger one. A member with unlike atoms of an element gives the sort that its note names. Unless the quantity names an element, that atom can be of another element from one member to the next, as the one that binds comes first. Outside metals each face has its own zero, its vacuum level, so a change of binding energy between faces includes that of their potentials, and spectra wouldn't show it as it stands. Members can differ in their site and coverage, and their own records have the known errors."], "members": [{"member": "bare Cu(111)", "note": "1s of N in Co(CO)3(NO), bonded to O and Co, and to 2 Cu of the surface; counted from free Co(CO)3(NO)'s N bonded to O and Co; its sort is unchecked against measurements", "r²SCAN": -5.28, "RPBE": -5.15, "PBEsol": -4.91}, {"member": "bare Mo(110)", "note": "1s of N in Co(CO)3(NO), bonded to O and Co, and to 3 Mo of the surface; counted from free Co(CO)3(NO)'s N bonded to O and Co; its sort is unchecked against measurements", "r²SCAN": -5.0, "RPBE": -4.82, "PBEsol": -4.63}, {"member": "bare Ru(0001)", "note": "1s of N in Co(CO)3(NO), bonded to O and Co, and to 2 Ru of the surface; counted from free Co(CO)3(NO)'s N bonded to O and Co; its own record has a doubt; its sort is unchecked against measurements", "r²SCAN": -4.6, "RPBE": -4.42, "PBEsol": -4.21}, {"member": "bare Rh(111)", "note": "1s of N in Co(CO)3(NO), bonded to O and Co; counted from free Co(CO)3(NO)'s N bonded to O and Co; its sort is unchecked against measurements", "r²SCAN": -2.99, "RPBE": -3.01, "PBEsol": -2.82}, {"member": "bare Ir(111)", "note": "1s of N in Co(CO)3(NO), bonded to O and Co; counted from free Co(CO)3(NO)'s N bonded to O and Co; its sort is unchecked against measurements", "r²SCAN": -2.53, "RPBE": -2.6, "PBEsol": -2.43}], "agreement": {"margin": 0.1, "all methods": {"on_each_member's_sign": {"agree": 5, "disagree": 0}, "on_each_pair's_order": {"agree": 10, "disagree": 0}}, "RPBE against r²SCAN": {"on_each_member's_sign": {"agree": 5, "disagree": 0}, "on_each_pair's_order": {"agree": 10, "disagree": 0}, "mean_difference": 0.08, "mean_absolute_difference_as_percent_of_the_mean_size": 2.8, "mean_absolute_difference_in_changes_between_members_as_percent_of_their_mean_size": 9.3}, "PBEsol against r²SCAN": {"on_each_member's_sign": {"agree": 5, "disagree": 0}, "on_each_pair's_order": {"agree": 10, "disagree": 0}, "mean_difference": 0.28, "mean_absolute_difference_as_percent_of_the_mean_size": 6.9, "mean_absolute_difference_in_changes_between_members_as_percent_of_their_mean_size": 10.4}}}, {"quantity": "C 1s binding energy from the Fermi level, in eV", "methods_and_checks": ["Plane-wave PAW DFT in VASP 6.6.1, as the difference of total energies with and without a core hole, corrected on a surface for the hole's periodic images. Each functional takes the same structure, which r²SCAN+rVV10 in our DFT code relaxed, mostly from a learned potential's proposal. Each element's binding energies are tied to one measured line, so the functionals' agreement on their size shows little, and it's their changes between members that test them. The runs have a frozen core, and on our test molecules r²SCAN's 2p shifts of Al, Si, P and S were on average 6 to 7% larger than all-electron PySCF's, by up to 0.6 eV, and some metals' were off by as large a share or more. A small shift whose initial- and final-state parts nearly cancel can be off by a larger one. A member with unlike atoms of an element gives the sort that its note names. Unless the quantity names an element, that atom can be of another element from one member to the next, as the one that binds comes first. Outside metals each face has its own zero, its vacuum level, so a change of binding energy between faces includes that of their potentials, and spectra wouldn't show it as it stands. Members can differ in their site and coverage, and their own records have the known errors."], "members": [{"member": "bare Cu(111)", "note": "1s of C in Co(CO)3(NO), bonded to O and Co, and to Cu of the surface; its sort is unchecked against measurements", "r²SCAN": 286.11, "RPBE": 285.95, "PBEsol": 286.16}, {"member": "bare Mo(110)", "note": "1s of C in Co(CO)3(NO), bonded to O and Co, and to 3 Mo of the surface; its sort is unchecked against measurements", "r²SCAN": 284.72, "RPBE": 284.78, "PBEsol": 284.99}, {"member": "bare Ru(0001)", "note": "1s of C in Co(CO)3(NO), bonded to O and Co, and to 3 Ru of the surface; its own record has a doubt; its sort is unchecked against measurements", "r²SCAN": 285.45, "RPBE": 285.43, "PBEsol": 285.64}, {"member": "bare Rh(111)", "note": "1s of C in Co(CO)3(NO), bonded to O and Co, and to Rh of the surface; its sort is unchecked against measurements", "r²SCAN": 285.79, "RPBE": 285.68, "PBEsol": 285.88}, {"member": "bare Ir(111)", "note": "1s of C in Co(CO)3(NO), bonded to O and Co, and to Ir of the surface; its sort is unchecked against measurements", "r²SCAN": 285.94, "RPBE": 285.82, "PBEsol": 286.02}], "agreement": {"margin": 0.1, "all methods": {"on_each_member's_sign": {"agree": 5, "disagree": 0}, "on_each_pair's_order": {"agree": 10, "disagree": 0}}, "RPBE against r²SCAN": {"on_each_member's_sign": {"agree": 5, "disagree": 0}, "on_each_pair's_order": {"agree": 10, "disagree": 0}, "mean_difference": -0.07, "mean_absolute_difference_as_percent_of_the_mean_size": 0.0, "mean_absolute_difference_in_changes_between_members_as_percent_of_their_mean_size": 16.5}, "PBEsol against r²SCAN": {"on_each_member's_sign": {"agree": 5, "disagree": 0}, "on_each_pair's_order": {"agree": 10, "disagree": 0}, "mean_difference": 0.136, "mean_absolute_difference_as_percent_of_the_mean_size": 0.0, "mean_absolute_difference_in_changes_between_members_as_percent_of_their_mean_size": 16.8}}}, {"quantity": "shift from free Co(CO)3(NO)'s C bonded to O and Co, in eV", "methods_and_checks": ["Plane-wave PAW DFT in VASP 6.6.1, as the difference of total energies with and without a core hole, corrected on a surface for the hole's periodic images. Each functional takes the same structure, which r²SCAN+rVV10 in our DFT code relaxed, mostly from a learned potential's proposal. Each element's binding energies are tied to one measured line, so the functionals' agreement on their size shows little, and it's their changes between members that test them. The runs have a frozen core, and on our test molecules r²SCAN's 2p shifts of Al, Si, P and S were on average 6 to 7% larger than all-electron PySCF's, by up to 0.6 eV, and some metals' were off by as large a share or more. A small shift whose initial- and final-state parts nearly cancel can be off by a larger one. A member with unlike atoms of an element gives the sort that its note names. Unless the quantity names an element, that atom can be of another element from one member to the next, as the one that binds comes first. Outside metals each face has its own zero, its vacuum level, so a change of binding energy between faces includes that of their potentials, and spectra wouldn't show it as it stands. Members can differ in their site and coverage, and their own records have the known errors."], "members": [{"member": "bare Cu(111)", "note": "1s of C in Co(CO)3(NO), bonded to O and Co, and to Cu of the surface; counted from free Co(CO)3(NO)'s C bonded to O and Co; its sort is unchecked against measurements", "r²SCAN": -2.91, "RPBE": -2.95, "PBEsol": -2.77}, {"member": "bare Mo(110)", "note": "1s of C in Co(CO)3(NO), bonded to O and Co, and to 3 Mo of the surface; counted from free Co(CO)3(NO)'s C bonded to O and Co; its sort is unchecked against measurements", "r²SCAN": -4.52, "RPBE": -4.29, "PBEsol": -4.12}, {"member": "bare Ru(0001)", "note": "1s of C in Co(CO)3(NO), bonded to O and Co, and to 3 Ru of the surface; counted from free Co(CO)3(NO)'s C bonded to O and Co; its own record has a doubt; its sort is unchecked against measurements", "r²SCAN": -3.38, "RPBE": -3.22, "PBEsol": -3.04}, {"member": "bare Rh(111)", "note": "1s of C in Co(CO)3(NO), bonded to O and Co, and to Rh of the surface; counted from free Co(CO)3(NO)'s C bonded to O and Co; its sort is unchecked against measurements", "r²SCAN": -2.94, "RPBE": -2.87, "PBEsol": -2.68}, {"member": "bare Ir(111)", "note": "1s of C in Co(CO)3(NO), bonded to O and Co, and to Ir of the surface; counted from free Co(CO)3(NO)'s C bonded to O and Co; its sort is unchecked against measurements", "r²SCAN": -2.37, "RPBE": -2.35, "PBEsol": -2.19}], "agreement": {"margin": 0.1, "all methods": {"on_each_member's_sign": {"agree": 5, "disagree": 0}, "on_each_pair's_order": {"agree": 9, "disagree": 0, "too_close_to_tell": 1}}, "RPBE against r²SCAN": {"on_each_member's_sign": {"agree": 5, "disagree": 0}, "on_each_pair's_order": {"agree": 9, "disagree": 0, "too_close_to_tell": 1}, "mean_difference": 0.088, "mean_absolute_difference_as_percent_of_the_mean_size": 3.2, "mean_absolute_difference_in_changes_between_members_as_percent_of_their_mean_size": 14.3}, "PBEsol against r²SCAN": {"on_each_member's_sign": {"agree": 5, "disagree": 0}, "on_each_pair's_order": {"agree": 9, "disagree": 0, "too_close_to_tell": 1}, "mean_difference": 0.264, "mean_absolute_difference_as_percent_of_the_mean_size": 8.2, "mean_absolute_difference_in_changes_between_members_as_percent_of_their_mean_size": 14.3}}}, {"quantity": "shift from free Co(CO)3(NO)'s O bonded to C, in eV", "methods_and_checks": ["Plane-wave PAW DFT in VASP 6.6.1, as the difference of total energies with and without a core hole, corrected on a surface for the hole's periodic images. Each functional takes the same structure, which r²SCAN+rVV10 in our DFT code relaxed, mostly from a learned potential's proposal. Each element's binding energies are tied to one measured line, so the functionals' agreement on their size shows little, and it's their changes between members that test them. The runs have a frozen core, and on our test molecules r²SCAN's 2p shifts of Al, Si, P and S were on average 6 to 7% larger than all-electron PySCF's, by up to 0.6 eV, and some metals' were off by as large a share or more. A small shift whose initial- and final-state parts nearly cancel can be off by a larger one. A member with unlike atoms of an element gives the sort that its note names. Unless the quantity names an element, that atom can be of another element from one member to the next, as the one that binds comes first. Outside metals each face has its own zero, its vacuum level, so a change of binding energy between faces includes that of their potentials, and spectra wouldn't show it as it stands. Members can differ in their site and coverage, and their own records have the known errors."], "members": [{"member": "bare Cu(111)", "note": "1s of O in Co(CO)3(NO), bonded to C; counted from free Co(CO)3(NO)'s O bonded to C; its sort is unchecked against measurements", "r²SCAN": -2.88, "RPBE": -2.94, "PBEsol": -2.78}, {"member": "bare Mo(110)", "note": "1s of O in Co(CO)3(NO), bonded to C, and to 2 Mo of the surface; counted from free Co(CO)3(NO)'s O bonded to C; its sort is unchecked against measurements", "r²SCAN": -4.14, "RPBE": -4.05, "PBEsol": -3.81}, {"member": "bare Ru(0001)", "note": "1s of O in Co(CO)3(NO), bonded to C, and to Ru of the surface; counted from free Co(CO)3(NO)'s O bonded to C; its own record has a doubt; its sort is unchecked against measurements", "r²SCAN": -4.02, "RPBE": -3.96, "PBEsol": -3.75}, {"member": "bare Rh(111)", "note": "1s of O in Co(CO)3(NO), bonded to C; counted from free Co(CO)3(NO)'s O bonded to C; its sort is unchecked against measurements", "r²SCAN": -3.67, "RPBE": -3.64, "PBEsol": -3.47}, {"member": "bare Ir(111)", "note": "1s of O in Co(CO)3(NO), bonded to C; counted from free Co(CO)3(NO)'s O bonded to C; its sort is unchecked against measurements", "r²SCAN": -3.24, "RPBE": -3.24, "PBEsol": -3.09}], "agreement": {"margin": 0.1, "all methods": {"on_each_member's_sign": {"agree": 5, "disagree": 0}, "on_each_pair's_order": {"agree": 9, "disagree": 0, "too_close_to_tell": 1}}, "RPBE against r²SCAN": {"on_each_member's_sign": {"agree": 5, "disagree": 0}, "on_each_pair's_order": {"agree": 9, "disagree": 0, "too_close_to_tell": 1}, "mean_difference": 0.024, "mean_absolute_difference_as_percent_of_the_mean_size": 1.3, "mean_absolute_difference_in_changes_between_members_as_percent_of_their_mean_size": 10.9}, "PBEsol against r²SCAN": {"on_each_member's_sign": {"agree": 5, "disagree": 0}, "on_each_pair's_order": {"agree": 9, "disagree": 0, "too_close_to_tell": 1}, "mean_difference": 0.21, "mean_absolute_difference_as_percent_of_the_mean_size": 5.8, "mean_absolute_difference_in_changes_between_members_as_percent_of_their_mean_size": 17.6}}}, {"quantity": "shift from the substrate's own line, of a surface atom that the species has changed, in eV", "methods_and_checks": ["Plane-wave PAW DFT in VASP 6.6.1, as the difference of total energies with and without a core hole, corrected on a surface for the hole's periodic images. Each functional takes the same structure, which r²SCAN+rVV10 in our DFT code relaxed, mostly from a learned potential's proposal. Each element's binding energies are tied to one measured line, so the functionals' agreement on their size shows little, and it's their changes between members that test them. The runs have a frozen core, and on our test molecules r²SCAN's 2p shifts of Al, Si, P and S were on average 6 to 7% larger than all-electron PySCF's, by up to 0.6 eV, and some metals' were off by as large a share or more. A small shift whose initial- and final-state parts nearly cancel can be off by a larger one. A member with unlike atoms of an element gives the sort that its note names. Unless the quantity names an element, that atom can be of another element from one member to the next, as the one that binds comes first. Outside metals each face has its own zero, its vacuum level, so a change of binding energy between faces includes that of their potentials, and spectra wouldn't show it as it stands. Members can differ in their site and coverage, and their own records have the known errors."], "members": [{"member": "bare Cu(111)", "note": "2p3/2 of surface Cu bonded to 9 Cu, and to N of the species; its sort is unchecked against measurements", "r²SCAN": -0.15, "RPBE": -0.13, "PBEsol": -0.12}, {"member": "bare Mo(110)", "note": "3d5/2 of surface Mo bonded to 10 Mo, and to O and N of the species; its sort is unchecked against measurements", "r²SCAN": 0.05, "RPBE": 0.03, "PBEsol": 0.03}, {"member": "bare Ru(0001)", "note": "3d5/2 of surface Ru bonded to 9 Ru, and to N, Co and C of the species; its own record has a doubt; its sort is unchecked against measurements", "r²SCAN": -0.13, "RPBE": -0.11, "PBEsol": -0.1}, {"member": "bare Rh(111)", "note": "3d5/2 of surface Rh bonded to 9 Rh, and to C of the species; its sort is unchecked against measurements", "r²SCAN": 0.24, "RPBE": 0.19, "PBEsol": 0.16}, {"member": "bare Ir(111)", "note": "4f7/2 of surface Ir bonded to 9 Ir, and to C of the species; its sort is unchecked against measurements", "r²SCAN": 0.06, "RPBE": 0.04, "PBEsol": 0.03}], "agreement": {"margin": 0.1, "all methods": {"on_each_member's_sign": {"agree": 2, "disagree": 0, "too_close_to_tell": 3}, "on_each_pair's_order": {"agree": 8, "disagree": 0, "too_close_to_tell": 2}}, "RPBE against r²SCAN": {"on_each_member's_sign": {"agree": 3, "disagree": 0, "too_close_to_tell": 2}, "on_each_pair's_order": {"agree": 8, "disagree": 0, "too_close_to_tell": 2}, "mean_difference": -0.01, "mean_absolute_difference_as_percent_of_the_mean_size": 20.6, "mean_absolute_difference_in_changes_between_members_as_percent_of_their_mean_size": 18.6}, "PBEsol against r²SCAN": {"on_each_member's_sign": {"agree": 2, "disagree": 0, "too_close_to_tell": 3}, "on_each_pair's_order": {"agree": 8, "disagree": 0, "too_close_to_tell": 2}, "mean_difference": -0.014, "mean_absolute_difference_as_percent_of_the_mean_size": 30.2, "mean_absolute_difference_in_changes_between_members_as_percent_of_their_mean_size": 28.9}}}]}